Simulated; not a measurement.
{"formula": "KEuGeS4", "space_group": "P2_1", "property": "relaxed structure and ground state", "method": {"name": "B3LYP", "program": "dft", "in_general": "The crystal is relaxed with density functional theory in a plane-wave PAW code, using B3LYP, a hybrid functional that was fitted to molecules, with a fifth of exact exchange, with spin. DFT starts from a learned potential's guess (PET-MAD or PET-OMat) where that lies near the starting structure, and from the starting structure too where the guess goes far. A few collinear magnetic orders are tried wherever a moment survives, and the relaxation keeps the starting symmetry unless such an order lowers it. All this is at 0 K, for perfectly ordered crystals, without zero-point energy, spin–orbit coupling, a Hubbard U or long-range dispersion forces. Here r²SCAN relaxes each crystal first and searches its magnetic orders. B3LYP then relaxes it again on a coarser k-mesh, and its energy is corrected to the usual mesh by the change that r²SCAN shows between the two. In HSE06, where we tested it, that leaves an error of about 2 meV per atom in an insulator, and up to 20 in a metal. Where both functionals give a crystal no moments and a gap of over 0.15 eV, and r²SCAN shows that the coarser mesh displaces its structure, that is corrected in the same way."}, "notes": ["Eu's 4f electrons are in the valence. Functionals often place such levels poorly, and we haven't tested B3LYP on them."], "caution": "Some of these results are doubtful; see the notes after them.", "values": {"volume_Å3_per_atom": 28.33, "density_g_per_cm3": 3.28, "formation_energy_eV_per_atom": -1.238, "band_gap_eV": 1.16, "least_direct_gap_eV": 1.19, "magnetic_order": "ferromagnetic", "net_spin_moment_μB_per_formula_unit": 6.0, "largest_atomic_spin_moment_μB": 6.24}, "structure": {"cell": {"a": 6.778, "b": 6.913, "c": 8.813, "beta": 106.17}, "sites": [["K", "2a", 0.2286, 0, 0.432], ["Eu", "2a", 0.2681, 0.9724, 0.9453], ["Ge", "2a", 0.2718, 0.5196, 0.1756], ["S", "2a", 0.0699, 0.5853, 0.9338], ["S", "2a", 0.0676, 0.5257, 0.3319], ["S", "2a", 0.4871, 0.2487, 0.7788], ["S", "2a", 0.4627, 0.2523, 0.197]], "relaxed_in": "B3LYP", "starting_structure": "a measured one from the Crystallography Open Database", "before_relaxation": {"space_group": "P2_1", "cell": {"a": 6.51, "b": 6.649, "c": 8.603, "beta": 107.8}, "sites": [["K", "2a", 0.2329, 0, 0.4361], ["Eu", "2a", 0.2698, 0.9822, 0.9475], ["Ge", "2a", 0.2792, 0.5165, 0.1792], ["S", "2a", 0.0729, 0.5746, 0.927], ["S", "2a", 0.0792, 0.5187, 0.3411], ["S", "2a", 0.4741, 0.2554, 0.7753], ["S", "2a", 0.4843, 0.2459, 0.2084]]}}, "measured": ["Measured at 167 K: a = 6.510 Å, b = 6.649 Å, c = 8.603 Å and β = 107.80° (Evenson and Dorhout, Inorganic Chemistry, 2001; COD 4319635). The relaxed volume is 11.9% larger. In the measured cell, the relaxed fractional coordinates put every atom within 0.15 Å of its measured place."], "notes_on_the_results": {"notes": ["Relaxed KEuGeS₄: space group P2_1, 14 atoms in the primitive cell, 28.33 Å³ per atom, 3.28 g/cm³", "Neighbours: K has 8 S at 3.27 to 3.83 Å. Eu has 7 S at 2.86 to 3.04 Å. Ge has 4 S (1 at 2.21 and 3 at 2.23 Å) [GeS₄ tetrahedron, angles 101 to 116°]. S1 has 1 Ge at 2.23 Å, 2 Eu at 2.89 and 2.98 Å and 1 K at 3.35 Å. S2 has 1 Ge at 2.21 Å, 1 Eu at 2.86 Å and 3 K (1 at 3.27, 1 at 3.49 and 1 at 3.83 Å). S3 and S4 have 1 Ge at 2.23 Å, 2 Eu at 2.91 to 3.04 Å and 2 K at 3.42 to 3.77 Å. The shortest Eu–Ge distance is 3.53 Å.", "Formation energy: −1.238 eV per atom, from bcc K (space group Im-3m), distorted bcc Eu (space group Cmme, antiferromagnetic in the lowest state that our search found in B3LYP), Ge (space group Fd-3m) and orthorhombic S₈ (space group Fddd).", "A moment of about 6 μB marks Eu as trivalent, or nearly so. The real trivalent ion has no moment in its ground state, since its orbital moment, which is left out here, cancels its spin. Functionals also tend to put its one empty majority-spin 4f level too low, which can make a gap far too narrow.", "Magnetism: ferromagnetic, with a net moment of 6.00 μB per formula unit (μ₀M = 0.353 T). The moments within atomic spheres, whose radii are about 0.4 of each atom's shortest bond and so grow with it, are Eu 6.24, S1 −0.06, S2 −0.04, S3 −0.05, S4 −0.05 μB. r²SCAN searched the magnetic orders from ten collinear starts, and its best with opposed spins was then relaxed in B3LYP too. In B3LYP that lies 0.0 meV per Eu above parallel spins, which is too little to rank them. r²SCAN ranked the orders without a gap, which changes the couplings, so an order that wasn't tried in B3LYP may lie lower. In r²SCAN itself, the best order with opposed spins lies 0.6 meV per Eu above parallel spins.", "B3LYP began from r²SCAN's result, and ran on a coarser k-mesh. r²SCAN makes this crystal a metal, unlike B3LYP, so it can't correct the energy for that mesh, which may leave it off by a few meV per atom.", "r²SCAN had relaxed the crystal to 26.49 Å³ per atom.", "The first relaxation, in r²SCAN, ended with no gap, so B3LYP was also started from the starting structure. That start ended within 4 meV per atom of the first, which is too near to rank them on these k-meshes. The first one's result is given.", "Band gap (B3LYP): 1.16 eV, indirect, from Γ to a point near k = (0, 0.26, 0.5). Both edges belong to the majority spin. The least direct gap within one spin is 1.19 eV, at the zone-boundary point k = (0, 0, 0.5). Here k is in the reciprocal axes of the conventional cell. On this structure r²SCAN has no gap."], "on_the_method": {"caveats": ["A moment of about 6 μB marks Eu as trivalent, or nearly so. The real trivalent ion has no moment in its ground state, since its orbital moment, which is left out here, cancels its spin. Functionals also tend to put its one empty majority-spin 4f level too low, which can make a gap far too narrow."]}}, "run_times": {"this_calculation": ["r²SCAN single point, 4 runs (14 atoms, spin-polarised): from 51 s to 96 s (both of those: 24 k-points) on 4 vCPUs, summing to 4.5 min.", "r²SCAN single point, 37 runs (spin-polarised): from 24 s (14 atoms, 90 k-points, light settings) to 5.7 min (28 atoms, 48 k-points, light settings) on 16 vCPUs, summing to 56 min.", "r²SCAN relaxation (14 atoms, 96 k-points, spin-polarised, 6 steps): 2.5 min on 16 vCPUs (AMD EPYC).", "r²SCAN+U single point, 4 runs (14 atoms, 24 k-points, spin-polarised): 44 s to 2.0 min each on 4 vCPUs, summing to 5.4 min.", "r²SCAN+U single point, 34 runs (spin-polarised): from 33 s (28 atoms, 48 k-points, light settings) to 9.7 min (28 atoms, 120 k-points) on 16 vCPUs, summing to 59 min.", "r²SCAN+U search for the lowest filling of the orbitals, 2 runs (14 atoms, 12 k-points, spin-polarised, light settings): 95 s to 2.8 min each on 4 vCPUs.", "r²SCAN+U search for the lowest filling of the orbitals, 2 runs (28 atoms, 9 k-points, spin-polarised, light settings): 52 to 57 s each on 16 vCPUs (AMD EPYC).", "B3LYP single point, 5 runs (14 atoms, 36 k-points, spin-polarised): 9.2 to 18 min each on 16 vCPUs, summing to 67 min.", "B3LYP single point, 4 runs (28 atoms, 18 k-points, spin-polarised): 16 to 35 min each on 32 vCPUs, summing to 1.7 h.", "PBEsol+U single point, 8 runs (spin-polarised): from 17 s (14 atoms, 12 k-points) to 1.7 min (28 atoms, 9 k-points) on 4 vCPUs, summing to 6.7 min.", "PBEsol+U search for the lowest filling of the orbitals, 4 runs (spin-polarised, light settings): from 2.2 min (14 atoms, 12 k-points) to 22 min (28 atoms, 9 k-points) on 4 vCPUs, summing to 38 min.", "B3LYP relaxation, 2 runs (14 atoms, 36 k-points, spin-polarised, 8 steps): 70 min to 2.1 h each on 16 vCPUs (Intel Xeon).", "B3LYP relaxation, 2 runs (28 atoms, 18 k-points, spin-polarised, 8 steps): 1.8 to 2.2 h each on 32 vCPUs.", "r²SCAN single point with band energies, 3 runs (14 atoms, 240 k-points, spin-polarised): from 2.8 min (bands at 18 k-points) to 4.2 min (bands at 184 k-points) on 16 vCPUs (AMD EPYC), summing to 10 min.", "B3LYP single point with band energies (14 atoms, 36 k-points, bands at 3 k-points, spin-polarised): 17 min on 16 vCPUs (AMD EPYC).", "Together these used 294 vCPU-hours."]}}